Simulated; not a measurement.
{"formula": "Ba2CaAl2P4", "space_group": "C2/m", "property": "electronic permittivity and Born charges", "method": {"name": "HSE06 perturbation theory, with the ions held, on the structure from r²SCAN+rVV10", "program": "dft", "known_error": "In our tests of HSE06 on 19 crystals without moments, the electronic permittivity was typically 2% from the measured one, and at worst 35% too low."}, "notes": ["The structure's stability wasn't tested in HSE06."], "caution": "Some of these results are doubtful; see the notes after them.", "structure": {"cell": {"a": 15.568, "b": 4.015, "c": 7.581, "beta": 109.69}, "sites": [["Ba", "4i", 0.1233, 0, 0.5421], ["Ca", "2a", 0, 0, 0], ["Al", "4i", 0.329, 0, 0.0229], ["P", "4i", 0.2109, 0, 0.1747], ["P", "4i", 0.4723, 0, 0.2469]], "relaxed_in": "r²SCAN+rVV10", "starting_structure": "a calculated one from the Alexandria database"}, "values": {"electronic_permittivity": null, "refractive_index": null, "principal_refractive_indices": null, "birefringence": null, "reflectance_below_the_gap": null, "electronic_polarisability_Å3_per_formula_unit": null, "electronic_permittivity_tensor": null, "born_charges_e": null}, "ground_state": {"method": "r²SCAN+rVV10", "program": "dft", "energy_above_hull_meV_per_atom": 6, "magnetic_order": "none"}, "notes_on_the_results": {"notes": ["Those differ slightly, which adds to the error of any difference between the runs, and can by itself fail a check.", "The numbers that follow are only as calculated, and are too unsure to count as results. The response to a field didn't converge with the k-points of our usual mesh, and no finer one was run.", "Electronic permittivity ε∞, with the ions held: 7.66 along b, and from 7.06 to 7.65 in the plane of a and c, with a mean of 7.46. Well below the gap and above the vibrations, the mean gives a refractive index of 2.731, and the birefringence is 0.112.", "Born charges in e, as means over directions: Ba +2.76 (principal values +2.28, +2.66 and +3.35), Ca +2.22 (principal values +1.32, +2.23 and +3.11), Al +2.12 (principal values +1.09, +2.55 and +2.72), P1 −2.91 (principal values −3.30, −3.01 and −2.42), P2 −3.08 (principal values −3.61, −3.01 and −2.61).", "Where the gap without exact exchange is narrow or closed, as it is here, HSE06's electronic permittivity can be far off.", "The remaining notes are on the crystal's structure and ground state.", "At its size, the gap in r²SCAN+rVV10 is typically 20 to 40% too narrow, by our tests, and can be under half the real one."]}, "run_times": {"this_property": ["HSE06 single point (9 atoms, 36 k-points): 10 s on 16 vCPUs (AMD EPYC).", "HSE06 DFPT permittivity and Born charges with their ground state (9 atoms, 36 k-points): 9.7 min on 16 vCPUs (AMD EPYC).", "r²SCAN DFPT permittivity and Born charges with their ground state (9 atoms, 36 k-points): 31 s on 16 vCPUs (AMD EPYC).", "r²SCAN DFPT permittivity and Born charges with their ground state (9 atoms, 200 k-points, 945-point k-mesh for the density and further k-points of its own for the field's response): 68 s on 16 vCPUs (AMD EPYC).", "Together these used 3.1 vCPU-hours."]}}